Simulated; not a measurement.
{"formula": "CaLaMg4Pt2", "space_group": "Amm2", "property": "orbital make-up of the electronic states", "method": {"name": "r²SCAN, with Löwdin's projections of the states", "program": "our DFT code", "known_error": "In our tests on 61 crystals, our DFT code and VASP agreed within 0.05 eV on a centre and 1 point on a share nine times in ten, but another choice of orbitals often changes a share by 10 to 60% of itself, and typically moves a centre by 0.1 eV, or by 0.3 for an early metal's d and 0.7 for a metal's p."}, "notes": ["Our DFT code projects the states on free atoms' orbitals, made orthogonal by Löwdin's method, and our own script averages over energy, so counts and shares are approximate.", "A shell's centre is the mean energy of the middle 80% of its filled states, over all its element's atoms, and its marks are the means around their 10% and 90% points. Its count includes its share of the bonds, so a formally empty shell has one too.", "Energies are from the Fermi level, and states are counted down to −12 eV, or −17 for La 5d. A shell may have gaps between its marks, so its centre is a mean and needn't be a level. Weight in a distant band can pull a mark far out, and the centre too.", "Densities of states are of both spins, and are converged to about 5%, except beside narrow peaks and in dips. Those at the Fermi level are averaged over about 0.1 eV, so beside a steep edge they take in its tail.", "The empty d shell of Ca is projected on for the shares, and not for the counts.", "The d shells of Ca and La are wide enough to take in part of the neighbours' states, so their weight in the filled states and at the Fermi level can be too high.", "The f shell of La is empty in the free atom, so its count is mixed in from other states, and its weight in the filled states and at the Fermi level depends much on the projection.", "These states are calculated without spin–orbit coupling, which would split Pt 5d."], "caution": "Some of these results are doubtful; see the notes after them.", "values": {"filled_shells": {"La 5d": {"electrons_per_atom": 2.7, "centre_eV": -2.03, "lower_mark_eV": -4.4, "upper_mark_eV": -0.2}, "La 4f": {"electrons_per_atom": 0.2, "centre_eV": -1.84, "lower_mark_eV": -3.8, "upper_mark_eV": -0.1}, "Pt 5d": {"electrons_per_atom": 9.4, "centre_eV": -3.36, "lower_mark_eV": -4.0, "upper_mark_eV": -2.6}}, "states_at_the_fermi_level_per_eV_per_atom": 0.59, "mean_states_per_eV_per_atom_in_ranges_from_the_fermi_level": {"−1.5 to 0 eV": 0.43, "−0.3 to 0 eV": 0.54, "0 to 0.3 eV": 0.53, "0 to 1.5 eV": 0.54}, "shares_at_the_fermi_level_percent": {"La 5d": 26, "Ca 3d": 11, "Pt 5d": 7, "La 4f": 3, "the rest": 52}, "states_at_the_fermi_level_per_eV_per_atom_of_its_element": {"Ca 3d": 0.54, "La 5d": 1.24, "La 4f": 0.15, "Pt 5d": 0.16}}, "structure": {"cell": {"a": 8.276, "b": 4.255, "c": 10.486}, "sites": [["Ca", "2a", 0, 0, 0], ["La", "2b", 0.5, 0, 0.1166], ["Mg", "4c", 0.1871, 0, 0.716], ["Mg", "4c", 0.3007, 0, 0.4003], ["Pt", "2a", 0, 0, 0.2857], ["Pt", "2b", 0.5, 0, 0.8287]], "relaxed_in": "r²SCAN", "starting_structure": "a calculated one from the Open Quantum Materials Database"}, "ground_state": {"method": "r²SCAN", "program": "our DFT code", "energy_above_hull_meV_per_atom": 7, "magnetic_order": "none"}, "notes_on_the_results": {"notes": ["Within 1.5 eV of the Fermi level the density of states, per eV and atom and averaged over about 0.1 eV, is highest (0.66) at +1.05 eV. It stays above half of that from −1.23 to +1.48 eV. Within 1.5 eV of the Fermi level it is lowest (0.24) at the lower end of that range.", "The rest of the states lies in shells that aren't named, such as most elements' outer s, or in no orbital, as between the atoms. At the Fermi level it is so large that the named shells are a poor description. Most metals' empty p shells aren't projected on, so their neighbours' counts and shares take in part of that weight."]}, "run_times": {"this_property": ["Our DFT code, r²SCAN single point with density of states, 2 runs (8 atoms, 405 k-points, 2,312-point k-mesh for the density of states): 42 to 56 s each on 16 vCPUs (AMD EPYC).", "Of these, the runs added for the analysis of the shells (methods run: r²SCAN) used 15 vCPU-minutes.", "Of these, the runs added for the analysis of the Fermi level (methods run: r²SCAN) used 11 vCPU-minutes.", "A calculation may also rest on runs that weren't added for it."]}}